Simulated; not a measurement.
{"series": "On the (110) face of a rutile dioxide, a metal atom takes 1 tfac", "what_changes": "the compound", "about": "These values are gathered from the members' own records, and the series may have further members that aren't given here. A pair of members is compared in the methods that have both. The methods disagree on it if two put it in opposite orders, each by more than any stated margin, and it's otherwise too close to tell if one is within that margin. Signs are counted likewise. A percentage is null where the mean size is within the margin. Agreement between methods doesn't show that they're right.", "quantities": [{"quantity": "the energy to take up the last ligand from its acid, in eV", "methods_and_checks": ["A model of a step in thermal atomic layer etching. Materials and reagents are varied systematically, so this pair needn't be a known or workable etch. Each value is the energy of its equation's right side less the left, so a large positive one is a very unfavourable step. What isn't in square brackets is a gas. Each gas is the one written molecule, though some would condense or form dimers, as those of Al and Ga do strongly. Plane-wave PAW DFT, with no zero-point terms. Learned potentials proposed the structures, r²SCAN+rVV10 converged them, and any other method is a single point on those. RPBE has no dispersion term, so can put a state that dispersion binds, as it does a large adsorbed molecule, far too high. This sort missed our check against whether acetylacetone etches oxide powders continuously, a little or not at all, which tests only an order. Over 9 cases, the energy of an atom's whole removal from one flat face in r²SCAN+rVV10 put 7 of 20 like pairs (35%) in the measured order, where the mark was 75% and chance gives 50%. So these energies alone don't tell which oxides an acid etches. No other acid was tested. Split afterwards, 4 of 6 pairs of one valence were right, but only 3 of the other 14. The likely reason is that these energies lack the entropy of the gas that is used up, and so favour a metal that takes more ligands. With two or more ligands on the atom, one search alone can miss a far lower form. "], "members": [{"member": "SnO₂", "note": "[surface] + Htfac → [Sn with 1 tfac, 1 H]. tfac is trifluoroacetylacetonate. Its own record lists a doubt.", "r²SCAN+rVV10": -3.19, "HSE06-D3(BJ)": -3.07, "rev-vdW-DF2": -2.48, "RPBE": -0.94, "ωB97M-V": -3.41}, {"member": "TiO₂", "note": "[surface] + Htfac → [Ti with 1 tfac, 1 H]. tfac is trifluoroacetylacetonate. Its own record lists a doubt.", "r²SCAN+rVV10": -2.2, "HSE06-D3(BJ)": -2.19, "rev-vdW-DF2": -1.76, "RPBE": -0.12, "ωB97M-V": -2.32}], "agreement": {"margin": 0.03, "all methods but RPBE": {"on_each_member's_sign": {"agree": 2, "disagree": 0}, "on_each_pair's_order": {"agree": 1, "disagree": 0}}, "all methods": {"on_each_member's_sign": {"agree": 2, "disagree": 0}, "on_each_pair's_order": {"agree": 1, "disagree": 0}}, "HSE06-D3(BJ) against r²SCAN+rVV10": {"on_each_member's_sign": {"agree": 2, "disagree": 0}, "on_each_pair's_order": {"agree": 1, "disagree": 0}, "mean_difference": 0.065, "mean_absolute_difference_as_percent_of_the_mean_size": 2.4, "mean_absolute_difference_in_changes_between_members_as_percent_of_their_mean_size": 11.1}, "rev-vdW-DF2 against r²SCAN+rVV10": {"on_each_member's_sign": {"agree": 2, "disagree": 0}, "on_each_pair's_order": {"agree": 1, "disagree": 0}, "mean_difference": 0.575, "mean_absolute_difference_as_percent_of_the_mean_size": 21.3, "mean_absolute_difference_in_changes_between_members_as_percent_of_their_mean_size": 27.3}, "ωB97M-V against r²SCAN+rVV10": {"on_each_member's_sign": {"agree": 2, "disagree": 0}, "on_each_pair's_order": {"agree": 1, "disagree": 0}, "mean_difference": -0.17, "mean_absolute_difference_as_percent_of_the_mean_size": 6.3, "mean_absolute_difference_in_changes_between_members_as_percent_of_their_mean_size": 10.1}, "RPBE against r²SCAN+rVV10": {"on_each_member's_sign": {"agree": 2, "disagree": 0}, "on_each_pair's_order": {"agree": 1, "disagree": 0}, "mean_difference": 2.17, "mean_absolute_difference_as_percent_of_the_mean_size": 80.3, "mean_absolute_difference_in_changes_between_members_as_percent_of_their_mean_size": 17.2}}}]}